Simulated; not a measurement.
{"fragment": "CH", "formula": "CH", "covered_by": "N*, 4 in the cell, or 3.9 a nm²", "face": "Ru(0001)", "about": "Part of a network of reactions for the thermal atomic layer deposition of Ru on itself. The slab was cut from the crystal at rev-vdW-DF2's lattice (a = 2.711, c = 4.276 Å), and is 6.4 Å thick, with its lowest 50% of atoms held. In rev-vdW-DF2's tests of this slab with Cl, CO and an adatom, a finer k-mesh than the energies' moved an energy of adsorption by up to 0.01 eV (0.5%), a wider cell (where the site was the same) by 0.01 eV (0.6%), and more held layers by 0.07 eV (3.3%), where the percentages are of those energies' mean size.", "method": "Plane-wave PAW DFT in our DFT code. rev-vdW-DF2 made the structures and vibrations, from starts that learned potentials proposed, and r²SCAN+rVV10, optB88-vdW and RPBE are single points on those structures. optB88-vdW is close kin to rev-vdW-DF2, so their agreement shows little. RPBE has no dispersion, so it binds large fragments too weakly, to the slab and to each other. A star marks what is adsorbed. Energies are electronic, with no zero-point energy unless they say so. PET-MAD ran with D3 dispersion. The slab is Ru64, with its lowest 32 atoms held, in a cell of 1.02 nm² by 22.5 Å, with a dipole correction. Its k-mesh is 2×2 shifted for structures and 3×3 shifted for energies, which are extrapolated from a Gaussian smearing of 0.2 eV. Each energy had a search for lower electronic states. rev-vdW-DF2's also tested for a magnet, and the other methods have spin only where it found one. In a bond or a structure the slab's atoms are marked (s) and the layer's (l), and z is from the slab's highest atom under the layer alone. Atoms count as bonded within 1.22 times the sum of their covalent radii plus 0.1 Å, and hollows of different stacking aren't told apart. Wavenumbers are with the slab held still, so by the reduced mass the stretch of a bond to one of its atoms is too low, by up to about half where that atom is much the lighter. The layer is held still too, so the stretch of a heavy atom's bond to one of its light atoms can be several times too low. The layer's copies are spectators, and whatever the equation names is added to them. Every structure has that same count, which stay whole on the slab but are arranged anew, and its energy is taken against the layer alone, as its own search arranged it, which needn't be the lowest way. What is added can squeeze the spectators into the rest of a small cell, which can cost more than on a wide face at this coverage. Only a metal atom that is added, bare or in a complex, may bond to spectators, and not if one of its ligands is their like. Any other bond to one counts as another species, and so as another step. Whether such a layer would form, or last at a process's temperature, isn't tested here.", "the_layer_alone_in_rev-vdW-DF2": {"copies_by_their_bonds": {"N to 3 Ru": 4}}, "known_errors": ["Against 9 binding energies of H, O and small molecules on Ru, Rh and Ir, derived from measurements, the mean absolute error was 0.33 eV (29% of the mean size) in rev-vdW-DF2, 0.49 (43%) in r²SCAN+rVV10, 0.33 (29%) in optB88-vdW and 0.29 (25%) in RPBE. In rev-vdW-DF2, all of them were too strong. RPBE's error is mostly that of NH₃ and two alkanes, which it binds too weakly or not at all. In rev-vdW-DF2, 7 differences between them of over 0.2 eV (0.61 on average) were 25% off, and 100% had the right sign. So rev-vdW-DF2 missed our pass mark (0.2 eV and 25%, with differences under 50% off and 85% right in sign). Trends between faces are barely tested. No measured case had a halogen, a precursor or a large ligand, or was on Mo or a compound.", "That check is of clean faces. Among spectators only two values were checked, water's binding among O on Ru and CO's barrier to burning among O on Rh (with 0.44 of a layer, against the measured 0.5), and the mean absolute error was 0.18 eV (20% of the mean size) in rev-vdW-DF2, 0.33 (37%) in r²SCAN+rVV10, 0.18 (21%) in optB88-vdW and 0.27 (30%) in RPBE. These are too few for a pass.", "A lower arrangement may exist. A fragment that is no step's reactant has seldom had such a start.", "Of 161 random states and tops on covered faces, a search twice as long from another seed found one lower by over 0.1 eV for 29 (18%), by 1.12 eV at most, and only a higher one for 25. It found one for 1 of the 2 that had none.", "In 14 random cases with no spin in the narrower cells, VASP's r²SCAN+rVV10 gave the saddles' heights over their two ends within 0.008 eV of this program's on average (1.0% of their mean size), and 0.04 eV at worst."], "search": "The learned potential PET-MAD relaxed 56 starts, and then 32 changes to the lowest. Another learned potential relaxed the lowest again. DFT relaxed 4 of the proposed structures.", "reaction": "CH4(g) → CH* + 1.5 H2(g)", "its_energy_eV": {"covered": {"rev-vdW-DF2": 0.97, "r²SCAN+rVV10": 1.08, "optB88-vdW": 1.03, "RPBE": 1.37, "range": "0.40 eV, 36% of their mean size (0.11 eV without RPBE)", "signs": "agree"}, "clean": {"rev-vdW-DF2": 0.43, "r²SCAN+rVV10": 0.44, "optB88-vdW": 0.49, "RPBE": 0.87}}, "rise_from_the_clean_face_eV": {"rev-vdW-DF2": 0.54, "r²SCAN+rVV10": 0.64, "optB88-vdW": 0.55, "RPBE": 0.5, "range": "0.14 eV, 25% of their mean size (0.10 eV without RPBE)", "signs": "agree"}, "in_rev-vdW-DF2": {"bonded": "C to 3 Ru", "bonded_on_the_clean_face": "C to 3 Ru", "bonds_to_the_slab_Å": {"C1–Ru(s)": [2.0, 2.03, 2.03]}, "own_bonds_Å": {"C1–H2": 1.1}, "bader_charge_e": -0.41, "bader_charges_e": {"C1": -0.51, "H2": 0.1}, "work_function_eV": {"the_layer_alone": 5.59, "with_it": 5.44}, "wavenumbers_cm-1": "342 348 640 690 710 3017", "to_the_nearest_spectators_Å": ["C1–N(l) 3.25", "C1–N(l) 3.25", "C1–N(l) 4.12"], "structure_Å": "C1 0.00 0.00 1.39; H2 0.02 0.02 2.49; Ru(s) -0.06 -1.54 0.08; Ru(s) -1.37 0.72 0.08; Ru(s) 1.22 0.71 -0.02; N(l) -0.06 -3.23 1.06; N(l) -2.83 1.56 1.06; N(l) 4.02 -0.82 1.02"}, "run_times": ["a search for a fragment's layers with the learned potential PET-MAD (84 atoms): 798 s on 16 vCPUs (AMD EPYC).", "anneals by molecular dynamics, and relaxations with a learned potential, and not DFT (68 atoms): 113 s on one shared H100.", "relaxations with a learned potential, and not DFT, 2 runs (68 to 70 atoms): 1 s each on one shared H100.", "rev-vdW-DF2 relaxation of a slab in our DFT code, 9 runs (68 to 70 atoms): 31 to 83 s each on 16 vCPUs (AMD EPYC, Intel Xeon).", "rev-vdW-DF2 single point on a slab in our DFT code, with a search for lower electronic states, 3 runs (68 to 70 atoms): 22 to 230 s each on 16 vCPUs (AMD EPYC).", "a search for a fragment's poses with the learned potential PET-MAD (66 atoms): 58 s on 16 vCPUs (AMD EPYC).", "a search for a fragment's poses among spectators with the learned potential PET-MAD (70 atoms): 109 s on 16 vCPUs (AMD EPYC).", "r²SCAN+rVV10 single point on a slab in our DFT code, with a search for lower electronic states, 2 runs (68 to 70 atoms): 116 to 507 s each on 16 vCPUs (AMD EPYC).", "optB88-vdW single point on a slab in our DFT code, with a search for lower electronic states, 2 runs (68 to 70 atoms): 35 to 48 s each on 16 vCPUs (AMD EPYC).", "RPBE single point on a slab in our DFT code, with a search for lower electronic states, 2 runs (68 to 70 atoms): 26 to 38 s each on 16 vCPUs (AMD EPYC).", "rev-vdW-DF2 force constants of an adsorbate by finite differences in our DFT code (70 atoms): 352 s on 16 vCPUs (Intel Xeon)."]}